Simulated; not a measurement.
{"formula": "Dy3Au3Sb4", "space_group": "I-43d", "property": "effective masses", "method": {"name": "r²SCAN without spin–orbit coupling or phonons, as the bare bands' conductivity masses, averaged over each edge's carriers at 300 K", "program": "Our DFT code and BoltzTraP2 26.3.1", "known_error": "We have no test with 4f electrons in the core, and in our tests against HSE06 with spin–orbit coupling, r²SCAN's mean masses were 8% off for the electrons of 12 semiconductors and 13% off for the holes of nine, which were mostly too light."}, "notes": ["The distance to the next band is the least at one k-point, among the states within 0.1 eV of the edge.", "Spin–orbit coupling on its heavy atoms can change the masses markedly.", "Real 4f levels, which are left out, can lie within the gap, and then take the place of a band edge.", "Coordinates of k are in the reciprocal axes of the conventional cell.", "The remaining notes are on the crystal's structure and ground state.", "Dy is calculated as trivalent, with its 4f electrons held in the core, so their moment and levels are left out. Its PAW file is pslibrary's, regenerated with an added f projector that was set by agreement with VASP.", "The ground state's values with spin–orbit coupling are our DFT code's without it, plus the changes that VASP finds in r²SCAN, since our DFT code can't add it with our PAW files that hold 4f electrons in the core."], "caution": "The crystal's structure or ground state is in some doubt; see the notes after the results.", "structure": {"cell": {"a": 9.878}, "sites": [["Dy", "12a", 0.375, 0, 0.25], ["Au", "12b", 0.875, 0, 0.25], ["Sb", "16c", 0.0874, 0.0874, 0.0874]], "relaxed_in": "r²SCAN", "starting_structure": "a calculated one from the Materials Project"}, "values": {"electron_mass_mₑ": 0.29, "electron_density_of_states_mass_mₑ": 0.46, "effective_density_of_conduction_states_at_300_K_per_cm3": 7.9e+18, "conduction_bottom_at": "Γ", "distance_to_the_next_conduction_band_eV": 0.0, "hole_mass_mₑ": 1.1, "hole_density_of_states_mass_mₑ": 5.0, "effective_density_of_valence_states_at_300_K_per_cm3": 2.8e+20, "valence_top_at": "near k = (0.29, 0.29, 0)", "distance_to_the_next_valence_band_eV": 0.0}, "ground_state": {"method": "r²SCAN", "program": "our DFT code", "energy_above_hull_meV_per_atom": 0, "magnetic_order_without_4f_moments": "none"}, "notes_on_the_results": {"notes": ["Two bands meet at the conduction bottom, to within 5 meV.", "The remaining notes are on the crystal's structure and ground state.", "Without spin–orbit coupling, a narrow gap in r²SCAN of a compound of Sb, Te, Hg or Tl can be too wide as well as too narrow."]}, "run_times": {"this_property": ["Our DFT code, r²SCAN single point with band energies, 2 runs (20 atoms, 4×4×4 k-mesh): 20 s (bands at 1 k-point) and 33 s (bands at 10 k-points) on 4 vCPUs (AMD EPYC).", "Our DFT code, r²SCAN single point with band energies, 6 runs (20 atoms, 4×4×4 k-mesh): from 34 s (bands at 61 k-points) to 2.1 min (bands at 320 k-points) on 16 vCPUs, summing to 7.8 min.", "BoltzTraP2, band interpolation and Boltzmann transport (20 atoms, 6 bands, 483 irreducible k-points): 6 s on 4 vCPUs (AMD EPYC).", "Together these used 2.1 vCPU-hours."]}}